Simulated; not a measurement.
{"material": "amorphous Ga₂O₃", "defect": "Zr in place of Ga", "method": "These results are calculated by density functional theory, in the hybrid HSE06 unless a key names another functional. The film is modelled by 6 periodic cells, with no surface, which were chosen from 8 for a low energy and a wide gap. First the learned potential PET-MAD-S 1.6 quenched them from the melt at about 50 K/ps, with springs to keep hot anions from pairing. r²SCAN then aged each by keeping whichever of over 100 local disturbances lowered it, and r²SCAN+rVV10 relaxed it to zero stress. Plain r²SCAN then relaxed its atoms once more. Each site is a random Ga atom of a cell. The film only relaxes about the defect, and isn't melted or annealed with it, so an impurity that was there during growth may be bonded otherwise. Our plane-wave PAW DFT code relaxed each charge at fixed volume and spin, first in r²SCAN (500 eV) from distorted starts and from the neighbouring charges' structures, and then in HSE06 (450 eV) from the best of those, at the k-point (¼, ¼, ¼), with Γ too for the band edges. Spin–orbit coupling and zero-point motion are left out. Charged cells have Kumagai and Oba's correction, and vertical levels that of Gake et al., both in our own code, with the film's dielectric constants from perturbation theory in r²SCAN, at Γ in one to three of its cells.", "known_error": "In our tests, mostly on vacancies, H and main-group guests in oxides and nitrides, a site's thermodynamic level in HSE06 moved by 0.05 eV in VASP at the same structures (root mean square), by 0.2 in a cell four times as large, and by 0.2 with 60% more starts, which moved a mean of six sites by 0.1. Most hardly moved, and a few by 1 eV or more. Those starts moved HSE06's vertical levels by 0.4 eV, and formation energies in both HSE06 and r²SCAN by 0.2, apart from two sites in Si₃N₄. Where we compared them, HSE06's gaps of such cells lay from about 1.5 eV under measured ones (SiO₂ and AlN) to about 1 over (Nb₂O₅), so whether a level near an edge is in a real film's gap isn't settled.", "check_against_measurements": "In HSE06, eleven vertical levels in amorphous oxides were 0.9 eV from measured absorption, photoemission and detrapping energies (root mean square), which misses our bar of 0.6, though an absorption also has the attraction that these leave out. The error in a change was 1.2 eV, against 2.1 for predicting none. HSE06's thermodynamic levels in two silicate glasses failed against redox potentials in melts: under 80% of pairs were in order, and changes were worse than predicting none. A melt compensates each charge and these cells don't, and the errors follow the defect's charge, by about 1 eV for each unit.", "definitions": "A level is the Fermi level at which two relaxed charges are equal in energy, whatever barrier lies between them. A vertical level keeps the atoms of its first charge, and has no attraction between electron and hole. Each method's edges are its own highest filled and lowest empty levels of the same cell with nothing added. They can be tail states, and they and the film's own traps can lie on the miscoordinated atoms that a fast quench leaves. U is the level at which a charge gains an electron less that at which it loses one. It is given only at sites where every carrier is on or beside the defect, and the spin on the Zr changes in both steps with no bond between anions made or broken, so its mean needn't be the difference of the mean levels. A carrier counts as spread if under about half of it lies in a sphere of 15 atoms' volume. So small a cell can't hold a shallow, hydrogen-like state. A state with no unpaired electron is spin-restricted. Each method has its own state of each charge, which is the lowest that it found, except that one with a spread carrier has to be 0.7 eV lower to count, and one with a carrier trapped elsewhere 0.5 eV. Charges that weren't tried can be lower, as the film itself can trap further carriers. A bond is any contact within 0.45 Å of the covalent radii's sum that no third atom bridges at over 80°. Formation energies have the Fermi level at the method's own valence edge, and exchange atoms with ω-Zr and α-Ga. They leave out what the glass itself gained, where undoing the defect shows a gain. If the Zr held all the change, its formal valence would be the charge plus 3. An atom's spin or share is that in its Voronoi cell.", "charges_tried": ["+1", "0", "−1"], "site": "4 of 6", "place_angstrom": [3.12, 1.49, 0.92], "bonds_of_the_Ga_that_was_there_in_r2scan": "O at 1.82, O at 1.84, O at 1.85, O at 1.87 Å", "the_host_cells_atoms_by_number_of_bonds_in_r2scan": {"Ga": {"4": 15, "5": 23, "6": 4}, "O": {"3": 53, "4": 10}}, "structure_before_relaxing_made_from_the_r2scan_host": {"lattice_angstrom": [[10.569, -0.073, -0.268], [-0.071, 10.594, 0.08], [-0.266, 0.076, 10.57]], "positions_angstrom": {"Ga1": [5.75, 8.42, 4.75], "Ga2": [0.6, 3.63, 4.98], "Ga3": [1.84, 9.27, 3.07], "Ga4": [3.6, 7.51, 6.93], "Ga5": [6.19, 9.57, 7.2], "Ga6": [1.08, 9.78, 0.24], "Ga7": [9.38, 9.26, 2.07], "Ga8": [5.06, 2.81, 3.34], "Ga9": [7.86, 6.61, 6.37], "Ga10": [5.91, 2.19, 6.37], "Ga11": [7.28, 0.48, 4.23], "Ga12": [10.01, 6.97, 4.43], "Ga13": [1.47, 3.83, 9.96], "Ga14": [7.93, 7.07, 0.19], "Ga15": [7.8, 3.69, 4.24], "Ga16": [5.35, 0.47, 9.79], "Ga17": [3.54, 5.74, 9.87], "Ga18": [9.54, 4.31, 1.7], "Ga19": [6.12, 4.52, 1.06], "Ga20": [9.98, 2.07, 9.99], "Ga21": [9.15, 9.82, 6.56], "Ga22": [0.94, 1.61, 7.55], "Ga23": [0.95, 8.21, 8.66], "Ga24": [3.84, 2.69, 8.31], "Ga25": [8.58, 10.05, 9.67], "Ga26": [7.16, 2.46, 9.34], "Ga27": [0.76, 6.53, 0.89], "Ga28": [4.34, 7.13, 2.34], "Ga29": [9.33, 5.62, 9.03], "Ga30": [4.71, 10.16, 2.38], "Ga31": [2.49, 4.43, 2.23], "Ga32": [7.83, 1.65, 1.48], "Ga33": [2.11, 6.01, 4.49], "Ga34": [7.45, 6.41, 3.06], "Ga35": [10.12, 1.03, 3.78], "Ga36": [4.97, 4.96, 5.73], "Ga37": [6.31, 5.44, 8.51], "Ga38": [8.95, 3.47, 7.28], "Ga39": [2.84, 1.27, 5.24], "Ga40": [1.12, 9.18, 5.79], "Ga41": [4.0, 8.6, 9.93], "O42": [0.43, -0.04, 6.88], "O43": [8.92, 7.64, 2.99], "O44": [-0.41, 0.32, 0.46], "O45": [7.54, 6.81, 8.97], "O46": [5.89, 4.25, 4.35], "O47": [6.12, 6.02, 6.78], "O48": [4.56, 4.07, 2.01], "O49": [2.29, 5.37, 0.38], "O50": [9.59, 3.0, 3.75], "O51": [5.73, 6.98, 3.63], "O52": [3.86, 1.63, 9.93], "O53": [7.19, 0.71, 10.33], "O54": [4.38, 1.34, 2.3], "O55": [2.17, 10.56, 1.52], "O56": [2.04, 2.95, 1.13], "O57": [0.43, 5.53, 5.16], "O58": [4.7, 8.76, 6.19], "O59": [2.31, 4.08, 4.12], "O60": [7.86, 4.58, 2.51], "O61": [4.3, 7.1, 0.54], "O62": [6.68, 6.37, 1.3], "O63": [6.91, 2.1, 3.29], "O64": [10.26, 9.3, 9.02], "O65": [3.53, 6.12, 5.72], "O66": [3.68, 8.76, 2.95], "O67": [2.22, 9.07, 9.74], "O68": [0.75, 8.31, 1.51], "O69": [6.37, 0.44, 5.93], "O70": [5.17, 9.58, 8.74], "O71": [8.52, 0.3, 2.54], "O72": [7.92, 9.82, 7.95], "O73": [8.43, 8.77, 0.51], "O74": [5.74, 1.76, 8.3], "O75": [0.14, 10.06, 3.44], "O76": [9.33, 5.82, 0.39], "O77": [2.75, 1.69, 7.1], "O78": [1.07, 1.89, 9.39], "O79": [8.8, 1.91, 8.52], "O80": [5.22, 4.94, 9.88], "O81": [4.89, 3.67, 7.04], "O82": [0.3, 6.75, 9.53], "O83": [6.77, 2.88, 0.52], "O84": [4.49, 2.01, 4.93], "O85": [3.97, 7.07, 8.64], "O86": [7.25, 8.35, 5.93], "O87": [0.05, 3.09, 6.8], "O88": [1.87, 8.08, 7.09], "O89": [2.86, 4.19, 8.85], "O90": [5.04, 9.78, 0.63], "O91": [2.44, 10.11, 4.85], "O92": [8.91, 0.4, 5.08], "O93": [0.57, 5.19, 2.26], "O94": [6.11, 9.78, 3.55], "O95": [9.38, 2.64, 0.97], "O96": [9.92, 8.24, 5.85], "O97": [7.6, 4.12, 8.68], "O98": [9.11, 5.48, 7.18], "O99": [8.26, 5.86, 4.7], "O100": [1.15, 1.82, 4.69], "O101": [10.25, 3.99, 9.39], "O102": [7.62, 3.04, 6.01], "O103": [1.25, 7.81, 4.33], "O104": [2.91, 6.18, 2.83], "Zr105": [3.12, 1.49, 0.92]}}, "gap_in_hse06_ev": 3.67, "gap_in_r2scan_ev": 2.52, "levels": [{"charges": "+1/0", "above_valence_edge_in_hse06_ev": null, "below_conduction_edge_in_hse06_ev": null, "notes_on_hse06": ["Here there is no value, as a carrier is spread over the cell at charge 0."]}, {"charges": "0/−1", "above_valence_edge_in_hse06_ev": null, "below_conduction_edge_in_hse06_ev": null, "notes_on_hse06": ["Here there is no value, as a carrier is spread over the cell at charge 0 and −1."]}], "states_in_hse06": [{"charge": "+1", "unpaired_electrons": 0, "lowest_of_the_charges_tried_at_fermi_levels": "throughout the gap", "formation_energy_in_r2scan_ev": -5.69, "correction_included_in_hse06_ev": 0.31, "bonds_of_the_added_Zr": "O at 1.95, O at 1.98, O at 2.02, O at 2.04, O at 2.42, O at 2.47 Å", "unpaired_electrons_tried_in_either_method": [0], "starts": {"HSE06": 1, "r²SCAN": 6}, "largest_force_ev_per_angstrom": 0.036, "relaxed_positions_of_atoms_that_moved_over_0.15_angstrom": {"Ga6": [0.93, 9.64, 0.25], "Ga13": [1.48, 4.06, 9.99], "Ga16": [5.42, 0.57, 9.61], "Ga17": [3.59, 5.88, 9.9], "Ga24": [3.66, 2.9, 8.13], "Ga41": [3.93, 8.73, 9.9], "O49": [2.39, 5.47, 0.44], "O52": [3.97, 1.82, 9.62], "O55": [2.02, 10.5, 1.54], "O61": [4.37, 7.28, 0.55], "O64": [10.14, 9.11, 9.06], "O74": [6.06, 1.66, 8.18], "O77": [2.65, 1.78, 7.02], "O89": [2.8, 4.38, 8.79], "O90": [4.68, 10.18, 0.54], "Zr105": [3.08, 1.39, 0.66]}}, {"charge": "0", "unpaired_electrons": 1, "carriers": "some spread over the cell", "bonds_of_the_added_Zr": "O at 1.95, O at 1.98, O at 2.02, O at 2.04, O at 2.42, O at 2.45 Å", "atoms_with_most_spin": [{"atom": "Ga9", "spin": 0.03, "from_the_added_atom_angstrom": 8.7, "bonds": "O at 1.87, O at 1.87, O at 1.89, O at 1.91 Å"}], "unpaired_electrons_tried_in_either_method": [1], "starts": {"HSE06": 2, "r²SCAN": 7}, "largest_force_ev_per_angstrom": 0.022, "relaxed_positions_of_atoms_that_moved_over_0.15_angstrom": {"Ga6": [0.92, 9.63, 0.25], "Ga13": [1.47, 4.06, 9.99], "Ga16": [5.42, 0.58, 9.61], "Ga17": [3.58, 5.88, 9.9], "Ga24": [3.65, 2.9, 8.12], "Ga41": [3.91, 8.74, 9.89], "O52": [3.96, 1.83, 9.61], "O55": [2.01, 10.5, 1.54], "O61": [4.35, 7.28, 0.54], "O64": [10.13, 9.1, 9.07], "O74": [6.06, 1.66, 8.18], "O77": [2.65, 1.78, 7.02], "O89": [2.78, 4.38, 8.78], "O90": [4.66, 10.19, 0.53], "Zr105": [3.07, 1.38, 0.65]}}, {"charge": "−1", "unpaired_electrons": 0, "carriers": "some spread over the cell", "bonds_of_the_added_Zr": "O at 1.95, O at 1.98, O at 2.02, O at 2.04, O at 2.42, O at 2.43 Å", "other_minima": [{"uncorrected_energy_over_this_in_hse06_ev": 0.42, "unpaired_electrons": 2}, {"uncorrected_energy_over_this_in_hse06_ev": 0.63, "unpaired_electrons": 2}], "unpaired_electrons_tried_in_either_method": [0, 2], "starts": {"HSE06": 4, "r²SCAN": 12}, "largest_force_ev_per_angstrom": 0.02, "relaxed_positions_of_atoms_that_moved_over_0.15_angstrom": {"Ga6": [0.92, 9.62, 0.25], "Ga13": [1.48, 4.04, 9.99], "Ga16": [5.42, 0.59, 9.61], "Ga17": [3.58, 5.89, 9.89], "Ga18": [9.57, 4.22, 1.84], "Ga24": [3.66, 2.91, 8.12], "Ga41": [3.91, 8.74, 9.88], "O52": [3.96, 1.83, 9.61], "O55": [2.01, 10.5, 1.54], "O61": [4.33, 7.29, 0.53], "O64": [10.12, 9.08, 9.07], "O67": [2.11, 9.16, 9.69], "O74": [6.06, 1.67, 8.18], "O89": [2.78, 4.38, 8.77], "O90": [4.65, 10.19, 0.52], "Zr105": [3.07, 1.38, 0.65]}}]}